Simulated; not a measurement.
{"formula": "YAu", "space_group": "Pm-3m", "property": "relaxed structure and ground state", "method": {"name": "HSEsol", "program": "dft", "in_general": "The crystal is relaxed with density functional theory in a plane-wave PAW code, using HSEsol, a hybrid of PBEsol with a quarter of exact exchange at short range, with spin. DFT starts from a learned potential's guess (PET-MAD or PET-OMat) where that lies near the starting structure, and from the starting structure too where the guess goes far. A few collinear magnetic orders are tried wherever a moment survives, and the relaxation keeps the starting symmetry unless such an order lowers it. All this is at 0 K, for perfectly ordered crystals, without zero-point energy, spin–orbit coupling, a Hubbard U or long-range dispersion forces. Here r²SCAN relaxes each crystal first and searches its magnetic orders. HSEsol then relaxes it again on a coarser k-mesh, and its energy is corrected to the usual mesh by the change that r²SCAN shows between the two. In HSE06, where we tested it, that leaves an error of about 2 meV per atom in an insulator, and up to 20 in a metal. Where both functionals give a crystal no moments and a gap of over 0.15 eV, and r²SCAN shows that the coarser mesh displaces its structure, that is corrected in the same way.", "caveats": ["HSEsol keeps HSE06's screening length, which HSE06's authors chose partly by its agreement with 13 solids' measured band gaps."]}, "notes": ["HSEsol began from r²SCAN's result, and ran on a coarser k-mesh. Its energy is corrected to the usual mesh by the change that r²SCAN shows between the two, which in a metal leaves it uncertain by 5 to 20 meV per atom."], "structure": {"cell": {"a": 3.557}, "sites": [["Y", "1a", 0, 0, 0], ["Au", "1b", 0.5, 0.5, 0.5]], "relaxed_in": "HSEsol", "starting_structure": "a measured one from the Crystallography Open Database", "before_relaxation": {"space_group": "Pm-3m", "cell": {"a": 3.559}, "sites": [["Y", "1a", 0, 0, 0], ["Au", "1b", 0.5, 0.5, 0.5]]}}, "values": {"volume_Å3_per_atom": 22.51, "density_g_per_cm3": 10.55, "formation_energy_eV_per_atom": -0.886, "band_gap_eV": 0.0, "magnetic_order": "none"}, "measured": ["Measured at an unlisted temperature: a = 3.559 Å (Chao et al., Journal of Applied Physics, 1963; COD 1510318). The relaxed volume is 0.2% smaller."], "notes_on_the_results": {"notes": ["Relaxed YAu: space group Pm-3m, 2 atoms in the primitive cell, 22.51 Å³ per atom, 10.55 g/cm³", "Neighbours: Y has 8 Au at 3.08 Å and 6 Y at 3.56 Å. Au has 8 Y at 3.08 Å and 6 Au at 3.56 Å.", "Formation energy: −0.886 eV per atom, from hcp Y (space group P6_3/mmc, ferromagnetic in the lowest state that our search found in HSEsol, unlike the real metal) and fcc Au (space group Fm-3m).", "Magnetism: no moments. No lower state with moments came from a search in r²SCAN.", "r²SCAN had relaxed the crystal to 23.04 Å³ per atom.", "Band gap (HSEsol): none, so it is a metal."]}, "run_times": {"this_calculation": ["r²SCAN single point, 12 runs: from 1 s (2 atoms, 1,372 k-points, light settings) to 9 s (4 atoms, 864 k-points, spin-polarised, light settings) on 4 vCPUs (AMD EPYC), summing to 38 s.", "r²SCAN relaxation, 2 runs (2 atoms, 4 steps): 5 s (2,048 k-points) and 8 s (4,394 k-points) on 4 vCPUs (AMD EPYC).", "HSEsol relaxation (2 atoms, 11×11×11 k-mesh, 5 steps): 2.8 min on 16 vCPUs (AMD EPYC).", "Together these used 47 vCPU-minutes."]}}